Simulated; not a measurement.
{"formula": "Sc2PtCuGa4", "space_group": "Amm2", "property": "surface energy and work function", "of": {"face": "(0 0 1)", "terminations": ["Sc, with 2 Ga at 0.47 Å and Pt at 1.19 Å beneath it as cut", "Sc, with 2 Ga at 0.44 Å and Cu at 1.17 Å beneath it as cut"]}, "method": {"name": "r²SCAN on a slab", "program": "dft", "known_error": "In our r²SCAN tests, work functions were 0.2 eV too low on average and up to 0.7 (37 faces of 16 crystals), and five elements' mean surface energies within 21% of measurement; compounds' are untested."}, "notes": ["The surface stress is rough: in our test on one face of a metal, it went from 0.8 to 1.9 N/m with the mesh and the thickness.", "The slab's two sides differ, so its energy and stress are their means, and any pair of numbers is in the order of the terminations.", "The slab is bare and stoichiometric. A learned potential (PET-OMat) chose its cut and starting positions, from which r²SCAN relaxed it, with its middle held. A reconstruction may have been missed, and no other thickness was tried.", "The values leave out spin–orbit coupling."], "values": {"mean_surface_energy_J_per_m2": 1.35, "work_function_eV": [3.6, 3.75], "mean_tensile_surface_stress_averaged_over_directions_N_per_m": 0.8, "outer_atoms_move_out_from_slab_middle_A": [{"Sc": -0.19}, {"Sc": -0.18}]}, "structure": {"cell": {"a": 6.433, "b": 4.174, "c": 9.735}, "sites": [["Sc", "2a", 0, 0, 0], ["Sc", "2b", 0.5, 0, 0.1639], ["Pt", "2a", 0, 0, 0.2863], ["Cu", "2b", 0.5, 0, 0.8799], ["Ga", "4c", 0.2068, 0, 0.712], ["Ga", "4c", 0.3045, 0, 0.4547]], "relaxed_in": "r²SCAN", "starting_structure": "a calculated one from the Open Quantum Materials Database", "slab": {"atoms": 24, "thickness_A": 14.6, "surface_cell": {"a": 4.17, "b": 6.43, "gamma": 90.0}}}, "ground_state": {"method": "r²SCAN", "program": "dft", "energy_above_hull_meV_per_atom": 10, "magnetic_order": "none"}, "notes_on_the_results": {"notes": ["The cut breaks 29.8 Sc–Ga (3.18 to 3.22 Å), 7.4 Ga–Ga (2.58 Å), 7.4 Sc–Sc (3.59 Å), 3.7 Sc–Cu (2.77 Å) and 3.7 Sc–Pt (2.79 Å) bonds per nm², for the two new faces together.", "Another cut of this face gives 1.31 J/m², as the mean of its two sides."]}, "run_times": {"this_property": ["The learned potential PET-OMat, first guess at the structure, which DFT may not use (8 atoms): 7 s on 4 vCPUs (Intel Xeon).", "The learned potential PET-OMat, screening and relaxations of candidate slabs, 3 runs (at most 112 atoms): from 38 s (1 face) to 4.8 min (13 faces) on 16 vCPUs, summing to 6.2 min.", "r²SCAN relaxation in a fixed cell, 6 runs (cell with vacuum): from 30 s (24 atoms, 54 k-points, 5 steps) to 3.4 min (48 atoms, 25 k-points, 5 steps) on 16 vCPUs (Intel Xeon), summing to 8.0 min.", "r²SCAN single point, 11 runs: from 20 s (8 atoms, 1,638 k-points) to 3.5 min (48 atoms, 49 k-points, cell with vacuum) on 16 vCPUs, summing to 14 min.", "Together these used 7.6 vCPU-hours.", "These runs were for 6 cuts of its faces together."]}}